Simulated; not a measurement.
{"formula": "AgV2O6", "space_group": "C2/c", "property": "electric field gradients and quadrupole couplings", "method": {"name": "r²SCAN", "program": "dft", "known_error": "In our tests on 74 crystals, none a known magnet or with a U, 83 quadrupole couplings lay typically 10% from the measured ones, but small ones can be far off, and in four salts with nearly degenerate d orbitals Fe's Mössbauer splittings were mostly 1.6 to 3 times too large."}, "notes": ["The gradients are for atoms at rest. Vzz is the tensor's principal value of largest size. A coupling is the size of eQVzz/h, for the isotope's tabulated quadrupole moment Q (Stone, IAEA, INDC(NDS)-0833, 2021). A site's number counts its element's sites in the structure's order.", "The gradients are those of the magnetic state, whose order, uneven filling of the orbitals or slight distortion can give a site a gradient or an asymmetry that the structure's symmetry forbids. Where it makes a site's atoms differ, the largest is given. An NQR line leaves out the hyperfine field of that order, which would split it.", "The remaining notes are on the crystal's structure and ground state.", "r²SCAN can choose the wrong magnetic order, or give one to a crystal that really has none."], "caution": "Some of these results are doubtful; see the notes after them.", "structure": {"cell": {"a": 10.997, "b": 9.182, "c": 5.803, "beta": 113.76}, "sites": [["Ag", "4e", 0, 0.1055, 0.25], ["V", "8f", 0.212, 0.4111, 0.2328], ["O", "8f", 0.1191, 0.0839, 0.6338], ["O", "8f", 0.1525, 0.4936, 0.9319], ["O", "8f", 0.1607, 0.2426, 0.2067]], "relaxed_in": "r²SCAN", "starting_structure": "a calculated one from the Alexandria database"}, "values": {"sites": {"Ag": {"Vzz_1e21_V_per_m2": 14.6, "asymmetry": 0.15}, "V": {"Vzz_1e21_V_per_m2": -3.23, "asymmetry": 0.62, "Vzz_axis": "at 15° to its shortest bond (to O)", "isotope": "51V", "quadrupole_coupling_size_MHz": 4.06, "highest_NQR_line_MHz": 0.835}, "O1": {"Vzz_1e21_V_per_m2": 6.56, "asymmetry": 0.96, "isotope": "17O", "quadrupole_coupling_size_MHz": 4.06, "highest_NQR_line_MHz": 1.08}, "O2": {"Vzz_1e21_V_per_m2": 4.07, "asymmetry": 0.3, "isotope": "17O", "quadrupole_coupling_size_MHz": 2.52, "highest_NQR_line_MHz": 0.742}, "O3": {"Vzz_1e21_V_per_m2": 3.56, "asymmetry": 0.59, "isotope": "17O", "quadrupole_coupling_size_MHz": 2.2, "highest_NQR_line_MHz": 0.623}}}, "ground_state": {"method": "r²SCAN", "program": "dft", "energy_above_hull_meV_per_atom": 59, "magnetic_order": "antiferromagnetic"}, "notes_on_the_results": {"notes": ["By Löwdin's projections, V's d orbitals hold 3.25 electrons, and dxy + dx²−y² − (dxz + dyz)/2 − dz² is −0.20, with z along the axis of Vzz. These counts move charge from anions to cations, so they compare only between sites with like neighbours, and to about 0.03 electron. A positive imbalance makes Vzz more positive, but uneven p orbitals, which aren't counted, often outweigh it.", "Where the asymmetry is near 1, Vzz's sign and axis say little.", "The remaining notes are on the crystal's structure and ground state.", "Another structure of this formula, one built by analogy with a form of CuV₂O₆, in space group P-1, lies 42 meV per atom below the crystal.", "Without a U, the gap in r²SCAN of a compound with moments on an open d shell can be several times too narrow."]}, "run_times": {"this_property": ["r²SCAN single point with electric field gradients (18 atoms, 144 k-points, spin-polarised): 40 s on 16 vCPUs (AMD EPYC).", "r²SCAN single point (18 atoms, 144 k-points, spin-polarised): 62 s on 16 vCPUs (AMD EPYC).", "Together these used 27 vCPU-minutes."]}}